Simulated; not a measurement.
{"formula": "Ca2GaSbP", "space_group": "P2_1/m", "property": "electric field gradients and quadrupole couplings", "method": {"name": "r²SCAN+rVV10", "program": "dft", "known_error": "In our tests on 74 crystals, 83 quadrupole couplings of various elements lay typically 10% from the measured ones, and within 25% four times in five, though small ones can be far off."}, "notes": ["The gradients are for atoms at rest. Vzz is the tensor's principal value of largest size. A coupling is the size of eQVzz/h, for the isotope's tabulated quadrupole moment Q (Stone, IAEA, INDC(NDS)-0833, 2021). A site's number counts its element's sites in the structure's order.", "Spin–orbit coupling is left out, which can move the gradients at and beside Sb. In our tests it moved some heavy elements' by next to nothing, and Bi's in Bi₂Se₃ by over half."], "caution": "Some of these results are doubtful; see the notes after them.", "values": {"sites": {"Ca1": {"Vzz_1e21_V_per_m2": 3.61, "asymmetry": 0.15, "isotope": "43Ca", "quadrupole_coupling_size_MHz": 3.56, "highest_NQR_line_MHz": 0.76}, "Ca2": {"Vzz_1e21_V_per_m2": -1.26, "asymmetry": 0.7, "isotope": "43Ca", "quadrupole_coupling_size_MHz": 1.24, "highest_NQR_line_MHz": 0.252}, "Ga": {"Vzz_1e21_V_per_m2": -5.89, "asymmetry": 0.35, "isotope": "69Ga", "quadrupole_coupling_size_MHz": 24.4, "highest_NQR_line_MHz": 12.4}, "Sb": {"Vzz_1e21_V_per_m2": -14.6, "asymmetry": 0.39, "Vzz_axis": "at 80° to its shortest bond (to Ga)", "isotope": "121Sb", "quadrupole_coupling_size_MHz": 192, "highest_NQR_line_MHz": 55.9}, "P": {"Vzz_1e21_V_per_m2": 5.74, "asymmetry": 0.44}}}, "structure": {"cell": {"a": 7.174, "b": 4.201, "c": 9.226, "beta": 106.69}, "sites": [["Ca", "2e", 0.2109, 0.25, 0.3914], ["Ca", "2e", 0.2184, 0.25, 0.9774], ["Ga", "2e", 0.4959, 0.25, 0.7846], ["Sb", "2e", 0.7281, 0.25, 0.3238], ["P", "2e", 0.8241, 0.25, 0.8186]], "relaxed_in": "r²SCAN+rVV10", "starting_structure": "a calculated one from the Alexandria database"}, "ground_state": {"method": "r²SCAN+rVV10", "program": "dft", "energy_above_hull_meV_per_atom": 120, "magnetic_order": "none"}, "notes_on_the_results": {"notes": ["By Löwdin's projections, Sb's p orbital along the axis of Vzz holds 1.42 electrons, and the two across it 1.17 each on average. These counts move charge from anions to cations, so they compare only between sites with like neighbours, and to about 0.03 electron. In our tests such counts followed large changes of a gradient, but not always those of about 10%.", "At Ca1, Ca2, Ga and P, a coarser mesh of k-points may change the gradient by up to a quarter, or by 0.04 × 10²¹ V/m² where it is small."]}, "run_times": {"this_property": ["r²SCAN+rVV10 single point with electric field gradients, 2 runs (10 atoms): 16 s (700 k-points) and 69 s (1,512 k-points) on 16 vCPUs.", "r²SCAN+rVV10 single point (10 atoms, 320 k-points): 28 s on 16 vCPUs (Intel Xeon).", "Together these used 30 vCPU-minutes."]}}